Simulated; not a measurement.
{"formula": "Tl2SeO4", "space_group": "Pnma", "property": "relaxed structure and ground state", "method": {"name": "PBE0", "program": "dft", "in_general": "The crystal is relaxed with density functional theory in a plane-wave PAW code, using PBE0, a hybrid functional with a quarter of exact exchange, with spin. DFT starts from a learned potential's guess (PET-MAD or PET-OMat) where that lies near the starting structure, and from the starting structure too where the guess goes far. A few collinear magnetic orders are tried wherever a moment survives, and the relaxation keeps the starting symmetry unless such an order lowers it. All this is at 0 K, for perfectly ordered crystals, without zero-point energy, spin–orbit coupling, a Hubbard U or long-range dispersion forces. Here r²SCAN relaxes each crystal first and searches its magnetic orders. PBE0 then relaxes it again on a coarser k-mesh, and its energy is corrected to the usual mesh by the change that r²SCAN shows between the two. In HSE06, where we tested it, that leaves an error of about 2 meV per atom in an insulator, and up to 20 in a metal. Where both functionals give a crystal no moments and a gap of over 0.15 eV, and r²SCAN shows that the coarser mesh displaces its structure, that is corrected in the same way.", "caveats": ["Spin–orbit coupling, which is left out, may narrow this gap. In our tests on 202 insulators with thallium, pooled over methods from PBE and r²SCAN to hybrids and G₀W₀, it took 0.15 eV off the gap in the median, and up to 1.0."]}, "values": {"volume_Å3_per_atom": 20.19, "density_g_per_cm3": 6.48, "formation_energy_eV_per_atom": -0.83, "band_gap_eV": 5.43, "least_direct_gap_eV": 5.51, "magnetic_order": "none"}, "structure": {"cell": {"a": 8.209, "b": 5.921, "c": 11.633}, "sites": [["Tl", "4c", 0.0142, 0.25, 0.2265], ["Tl", "4c", 0.314, 0.25, 0.9253], ["Se", "4c", 0.3038, 0.25, 0.5709], ["O", "4c", 0.28, 0.25, 0.4301], ["O", "4c", 0.4965, 0.25, 0.6072], ["O", "8d", 0.217, 0.0201, 0.6212]], "relaxed_in": "PBE0", "starting_structure": "a measured one from the Crystallography Open Database", "before_relaxation": {"space_group": "Pnma", "cell": {"a": 7.938, "b": 6.084, "c": 10.965}, "sites": [["Tl", "4c", 0.0017, 0.25, 0.2162], ["Tl", "4c", 0.3283, 0.25, 0.9164], ["Se", "4c", 0.2915, 0.25, 0.5784], ["O", "4c", 0.218, 0.25, 0.4399], ["O", "4c", 0.495, 0.25, 0.5768], ["O", "8d", 0.2202, 0.032, 0.6448]]}}, "measured": ["Measured at 30 K: a = 7.938 Å, b = 6.084 Å and c = 10.965 Å (Journal of Solid State Chemistry 177, 1127, 2004; COD 1533173). The relaxed volume is 6.8% larger. In the measured cell, the relaxed fractional coordinates put the farthest atom 0.50 Å from its measured place."], "notes_on_the_results": {"notes": ["Relaxed Tl₂SeO₄: space group Pnma, 28 atoms in the primitive cell, 20.19 Å³ per atom, 6.48 g/cm³", "Neighbours: Tl1 has 5 O (1 at 2.65, 2 at 2.99 and 2 at 3.05 Å) [3 more O at 3.22 to 3.27 Å]. Tl2 has 5 O (1 at 2.63, 2 at 2.79 and 2 at 3.06 Å) [2 more O at 3.62 Å]. Se has 4 O (3 at 1.64 and 1 at 1.65 Å) [SeO₄ tetrahedron]. O1 has 1 Se at 1.65 Å and 3 Tl (1 at 2.65 and 2 at 3.06 Å). O2 has 1 Se at 1.64 Å and 1 Tl at 2.63 Å (Se–O–Tl 157°). O3 has 1 Se at 1.64 Å and 3 Tl (1 at 2.79, 1 at 2.99 and 1 at 3.05 Å).", "DFT ends in this structure both from the starting structure and from a learned potential's guess. Those two relaxations were in r²SCAN, from whose result PBE0 went on.", "Formation energy: −0.830 eV per atom, from hcp Tl (space group P6_3/mmc), trigonal Se (space group P3_121) and O₂ molecules.", "Magnetism: no moments.", "r²SCAN had relaxed the crystal to 18.91 Å³ per atom.", "Band gap (PBE0): 5.43 eV, indirect, from a point near k = (0.39, 0, 0) to a point near k = (0.47, 0.29, 0.01). The least direct gap is 5.51 eV, at a point near k = (0.42, 0.19, 0). Spin–orbit coupling, which is left out, may narrow this gap. In our tests on 202 insulators with thallium, pooled over methods from PBE and r²SCAN to hybrids and G₀W₀, it took 0.15 eV off the gap in the median, and up to 1.0. On this structure r²SCAN's gap is 3.95 eV, and its least direct gap is 4.01 eV. Here k is in the reciprocal axes of the conventional cell."]}, "run_times": {"this_calculation": ["The learned potential PET-MAD, first guess at the structure, which DFT may not use (28 atoms): 12 s on 4 vCPUs (AMD EPYC).", "r²SCAN single point, 3 runs (28 atoms): from 18 s (8 k-points) to 43 s (24 k-points, spin-polarised) on 4 vCPUs, summing to 1.7 min.", "r²SCAN single point (28 atoms, 80 k-points): 21 s on 16 vCPUs (Intel Xeon).", "r²SCAN relaxation, 4 runs (28 atoms): from 9 s (12 k-points, 3 steps) to 30 s (16 k-points, 9 steps) on 16 vCPUs (AMD EPYC), summing to 77 s.", "PBE0 relaxation (28 atoms, 8 k-points, 9 steps): 2.0 min on 16 vCPUs (Intel Xeon).", "r²SCAN single point with band energies, 5 runs (28 atoms, 16 k-points): from 7 s (bands at 17 k-points) to 25 s (bands at 43 k-points) on 16 vCPUs, summing to 72 s.", "PBE0 single point with band energies (28 atoms, 18 k-points, bands at 3 k-points): 47 s on 32 vCPUs (AMD EPYC).", "Together these used 1.8 vCPU-hours."]}}